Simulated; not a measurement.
{"formula": "La3Ni7Au2", "space_group": "R-3m", "property": "relaxed structure and formation energy", "method": {"name": "r²SCAN", "program": "our DFT code", "known_error": "On alloys and other crystals with few anions or none in our tests, it missed measured formation enthalpies by 0.05 eV per atom and volumes by 1.5% on average. Its competing phases and elements may have used any of our builds. Put on one zero, their energies agreed within 0.13 meV per atom in nine of ten, but about one magnetic run in fifty ended in another state."}, "notes": ["A learned potential took the relaxation's first steps, and DFT finished it. No distortion of lower symmetry was looked for, except any that an order of spins or orbitals brings, so the crystal may be unstable against one.", "The values with spin–orbit coupling rest on a further run, with no atom moved. All the others leave it out. In our tests on six compounds, our DFT code and VASP differed by 0.01 eV per atom on average in the coupling's effect on the formation energy.", "The hull is built from a list of measured and predicted phases of these elements, in the same method. Most of those were relaxed by a learned potential and then loosely by DFT, which in a few left the potential's cell as it was.", "In our tests the cohesive energies of 22 transition metals missed by 0.4 eV per atom on average, and a compound carries its elements' errors in proportion.", "The states at the Fermi level are averaged over about 0.1 eV.", "A label such as La1 counts that element's sites, in the structure's order.", "The formation energy is relative to double hcp La, ferromagnetic fcc Ni and fcc Au.", "Our list of phases has no other structure of this formula, so none was compared."], "structure": {"cell": {"a": 5.213, "c": 25.259}, "sites": [["La", "3a", 0, 0, 0], ["La", "6c", 0, 0, 0.1391], ["Ni", "3b", 0, 0, 0.5], ["Ni", "18h", 0.1653, 0.8347, 0.4197], ["Au", "6c", 0, 0, 0.3327]], "relaxed_in": "r²SCAN", "before_relaxation": {"source": "a calculated one from the Alexandria database", "space_group": "R-3m", "cell": {"a": 5.255, "c": 25.507}, "sites": [["La", "3a", 0, 0, 0], ["La", "6c", 0, 0, 0.1391], ["Ni", "3b", 0, 0, 0.5], ["Ni", "18h", 0.166, 0.834, 0.42], ["Au", "6c", 0, 0, 0.333]]}}, "values": {"formation_energy_eV_per_atom": -0.325, "energy_above_hull_meV_per_atom": 111, "cohesive_energy_eV_per_atom": 4.59, "band_gap_eV": 0.0, "states_at_fermi_level_per_eV_per_atom": 0.59, "unenhanced_sommerfeld_coefficient_mJ_per_K2_per_mol_of_atoms": 1.4, "density_g_per_cm3": 10.24, "volume_Å3_per_atom": 16.51, "magnetic_order": "none", "formation_energy_with_spin_orbit_eV_per_atom": -0.335, "band_gap_with_spin_orbit_eV": 0.0, "states_at_fermi_level_with_spin_orbit_per_eV_per_atom": 0.61, "dimensions_of_bonding": 3, "is_polar": false, "nearest_neighbours_Å": {"Ni–Ni": 2.52, "Ni–Au": 2.65, "La–Ni": 2.93, "La–Au": 3.01}, "neighbours": {"La1": "6 Au at 3.01 Å, 12 Ni at 3.40 Å and 2 La at 3.51 Å", "La2": "12 Ni (6 at 2.93, 3 at 3.09 and 3 at 3.12 Å) and 4 La (3 at 3.32 and 1 at 3.51 Å)", "Ni1": "6 Ni at 2.52 Å and 6 La at 3.09 Å [icosahedron]", "Ni2": "5 Ni (1 at 2.52, 2 at 2.59 and 2 at 2.63 Å), 2 Au at 2.65 and 2.66 Å and 5 La (2 at 2.93, 1 at 3.12 and 2 at 3.40 Å) [icosahedron]", "Au": "6 Ni (3 at 2.65 and 3 at 2.66 Å), 3 La at 3.01 Å and 3 Au at 3.01 Å"}, "lowest_mixture_of_other_formulas": [{"formula": "LaNi5", "space_group": "P6/mmm", "share_of_atoms": 0.7, "formation_energy_eV_per_atom": -0.235, "structure_is_from": "the Materials Project"}, {"formula": "La3Au4", "space_group": "R-3", "share_of_atoms": 0.233, "formation_energy_eV_per_atom": -0.904, "structure_is_by_analogy": true}, {"formula": "LaAu", "space_group": "Cmcm", "share_of_atoms": 0.067, "formation_energy_eV_per_atom": -0.9, "structure_is_from": "the Materials Project"}], "energy_above_that_mixture_meV_per_atom": 111}, "notes_on_the_results": {"notes": ["No lower state came from starting with parallel or opposed spins."]}, "run_times": {"relaxation_and_ground_state": ["The learned potential PET-OMat, first guess at the structure, which DFT may not use (12 atoms): 10 s on 4 vCPUs (AMD EPYC).", "Our DFT code, r²SCAN single point, 8 runs (12 atoms): from 21 s (200 k-points, light settings) to 52 s (500 k-points) on 4 vCPUs (Intel Xeon), summing to 4.6 min.", "Our DFT code, r²SCAN single point, 4 runs (spin-polarised, light settings): from 18 s (12 atoms, 196 k-points) to 93 s (24 atoms, 100 k-points) on 16 vCPUs (Intel Xeon), summing to 3.3 min.", "Our DFT code, r²SCAN relaxation (12 atoms, 196 k-points, 5 steps): 11 s on 16 vCPUs (Intel Xeon).", "Our DFT code, r²SCAN single point with band energies (12 atoms, 256 k-points, bands at 150 k-points): 22 s on 16 vCPUs (Intel Xeon).", "Our DFT code, r²SCAN single point with density of states (12 atoms, 108 k-points, 864-point k-mesh for the density of states): 13 s on 16 vCPUs (Intel Xeon).", "Our DFT code, r²SCAN+SOC single point with density of states (12 atoms, 108 k-points, 864-point k-mesh for the density of states): 47 s on 16 vCPUs (Intel Xeon).", "Together these used 96 vCPU-minutes."]}}